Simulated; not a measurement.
{"formula": "SrEuF4", "space_group": "P4/mmm", "property": "magnetic ground state among collinear orders", "method": {"name": "r²SCAN", "program": "dft", "known_error": "On compounds whose moments are Eu's in our tests, it told rightly whether a magnet has a net moment or is an antiferromagnet in 40 of 65, gave a net moment to 25 of the 51 antiferromagnets, and gave moments to all 6 that have no magnetic order. Its competing phases and elements may have used any of our builds. Put on one zero, their energies agreed within 0.13 meV per atom in nine of ten, but about one magnetic run in fifty ended in another state."}, "notes": ["The moments are spins alone, and a site's is that within a sphere whose radius is about 0.4 of its atom's shortest bond.", "r²SCAN can make the volume of a compound of divalent Eu 5% too small.", "r²SCAN puts europium's filled 4f states too high, so the real gap may be much wider than r²SCAN's."], "caution": "Some of these results are doubtful; see the notes after them.", "values": {"magnetic_order": "ferromagnetic", "kind_of_order_is_decided_in_this_method": false, "net_moment_μB_per_formula_unit": 7.0, "magnetisation_T": 0.84, "site_moments_μB": {"Eu": 6.78}, "list_of_orders": [{"order": "parallel spins", "energy_meV_per_magnetic_atom": 0}, {"order": "spins opposed in none of the Eu–Eu pairs at 4.10 Å and 1/3 at 5.80 Å", "energy_meV_per_magnetic_atom": 0.0}, {"order": "spins opposed in half of the Eu–Eu pairs at 4.10 Å and 2/3 at 5.80 Å", "energy_meV_per_magnetic_atom": 0.6}, {"order": "spins opposed in half of the Eu–Eu pairs at 4.10 Å and all at 5.80 Å", "energy_meV_per_magnetic_atom": 0.6}, {"order": "spins opposed in all of the Eu–Eu pairs at 4.10 Å and 1/3 at 5.80 Å", "energy_meV_per_magnetic_atom": 1.2}]}, "structure": {"cell": {"a": 4.1, "c": 5.802}, "sites": [["Sr", "1a", 0, 0, 0], ["Eu", "1d", 0.5, 0.5, 0.5], ["F", "4i", 0, 0.5, 0.249]], "relaxed_in": "r²SCAN", "starting_structure": "a calculated one, made by putting other elements into a structure from the Materials Project or the Crystallography Open Database and relaxing it with the learned potential PET-OMat"}, "ground_state": {"method": "r²SCAN", "program": "dft", "energy_above_hull_meV_per_atom": 1}, "notes_on_the_results": {"notes": ["By their coarse meshes of k-points, the list's energies can be several meV off.", "The magnetic order is undecided, since the lowest states are too close to rank with confidence. One of them has opposed spins and no net moment, and the values are for another.", "This is the lowest state found from six collinear starts. The list's distances and energies, per Eu, are from rougher runs with fewer k-points, on the structure relaxed from parallel spins. With the full k-points, and relaxed only where that promised a gain, the best other state lies within 0.1 meV per Eu of it. The gap depends on the order: in r²SCAN and on the same k-points, another state, with opposed spins and no net moment, has a gap that is 0.12 eV wider. The list leaves out further states, from +1.2 up."]}}